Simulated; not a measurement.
{"formula": "Ba3Mg2Zn3", "space_group": "Cmcm", "property": "relaxed structure and formation energy", "method": {"name": "r²SCAN", "program": "dft", "known_error": "On alloys and other crystals with few anions or none in our tests, it missed measured formation enthalpies by 0.05 eV per atom and volumes by 1.5% on average. Its competing phases and elements may have used any of our builds. Put on one zero, their energies agreed within 0.13 meV per atom in nine of ten, but about one magnetic run in fifty ended in another state."}, "notes": ["A learned potential took the relaxation's first steps, and DFT finished it. No distortion of lower symmetry was looked for, except any that an order of spins or orbitals brings, so the crystal may be unstable against one.", "The hull is built from a list of measured and predicted phases of these elements, in the same method. Most of those were relaxed by a learned potential and then loosely by DFT, which in a few left the potential's cell as it was.", "The states at the Fermi level are averaged over about 0.1 eV.", "A label such as Ba1 counts that element's sites, in the structure's order.", "The formation energy is relative to bcc Ba, hcp Mg and hcp Zn.", "Our list of phases has no other structure of this formula, so none was compared."], "caution": "Some of these results are doubtful; see the notes after them.", "values": {"formation_energy_eV_per_atom": -0.135, "energy_above_hull_meV_per_atom": 36, "cohesive_energy_eV_per_atom": 1.88, "band_gap_eV": 0.0, "states_at_fermi_level_per_eV_per_atom": 0.63, "unenhanced_sommerfeld_coefficient_mJ_per_K2_per_mol_of_atoms": 1.48, "density_g_per_cm3": 4.14, "volume_Å3_per_atom": 32.93, "magnetic_order": "ferromagnetic", "kind_of_order_is_decided_in_this_method": false, "net_moment_μB_per_formula_unit": 0.51, "dimensions_of_bonding": 3, "is_polar": false, "nearest_neighbours_Å": {"Mg–Zn": 2.83, "Ba–Zn": 3.37}, "neighbours": {"Ba1": "4 Zn (2 at 3.37 and 2 at 3.54 Å) and 4 Mg at 3.81 Å", "Ba2": "6 Zn (2 at 3.44, 2 at 3.49 and 2 at 3.56 Å), 3 Mg (1 at 3.82 and 2 at 3.84 Å) and 1 Ba at 4.02 Å", "Mg": "4 Zn (2 at 2.83, 1 at 2.84 and 1 at 3.37 Å), 2 Mg at 3.28 Å and 5 Ba (2 at 3.81, 1 at 3.82 and 2 at 3.84 Å)", "Zn1": "6 Ba (2 at 3.37 and 4 at 3.49 Å) and 2 Mg at 3.37 Å", "Zn2": "3 Mg (2 at 2.83 and 1 at 2.84 Å), 5 Ba (2 at 3.44, 1 at 3.54 and 2 at 3.56 Å) and 1 Zn at 3.49 Å"}, "lowest_mixture_of_other_formulas": [{"formula": "Ba2Zn3", "space_group": "Immm", "share_of_atoms": 0.625, "formation_energy_eV_per_atom": -0.215, "structure_is_from": "Alexandria"}, {"formula": "BaMg2", "space_group": "P6_3/mmc", "share_of_atoms": 0.375, "formation_energy_eV_per_atom": -0.097, "structure_is_from": "the Materials Project"}], "energy_above_that_mixture_meV_per_atom": 36}, "structure": {"cell": {"a": 4.551, "b": 14.161, "c": 16.352}, "sites": [["Ba", "4c", 0, 0.1691, 0.25], ["Ba", "8f", 0, 0.4411, 0.1118], ["Mg", "8f", 0, 0.2717, 0.5699], ["Zn", "4c", 0, 0.8446, 0.25], ["Zn", "8f", 0, 0.1151, 0.0386]], "relaxed_in": "r²SCAN", "before_relaxation": {"source": "a calculated one from the Alexandria database", "space_group": "Cmcm", "cell": {"a": 4.617, "b": 14.09, "c": 16.366}, "sites": [["Ba", "4c", 0, 0.1642, 0.25], ["Ba", "8f", 0, 0.4397, 0.1126], ["Mg", "8f", 0, 0.2725, 0.5716], ["Zn", "4c", 0, 0.8413, 0.25], ["Zn", "8f", 0, 0.1142, 0.0388]]}}, "notes_on_the_results": {"notes": ["The magnetic order is undecided, since a rougher run with opposed spins, which are slight within the atomic spheres, ended near or below parallel spins and wasn't followed up. DFT often gives a metal weak moments that the real one lacks, so this one's may not be real."]}, "run_times": {"relaxation_and_ground_state": ["The learned potential PET-MAD, first guess at the structure, which DFT may not use (16 atoms): 16 s on 4 vCPUs (AMD EPYC).", "r²SCAN single point, 2 runs (16 atoms): 35 s (80 k-points, light settings) and 79 s (24 k-points, spin-polarised) on 4 vCPUs.", "r²SCAN single point, 10 runs: from 16 s (16 atoms, 80 k-points, spin-polarised, light settings) to 2.0 min (32 atoms, 48 k-points, spin-polarised, light settings) on 16 vCPUs (AMD EPYC), summing to 6.7 min.", "r²SCAN relaxation, 2 runs (16 atoms): 16 s (80 k-points, 4 steps) and 76 s (96 k-points, spin-polarised, 5 steps) on 16 vCPUs (AMD EPYC).", "r²SCAN single point with band energies (16 atoms, 225 k-points, bands at 118 k-points, spin-polarised): 85 s on 16 vCPUs (AMD EPYC).", "Together these used 2.7 vCPU-hours."]}}